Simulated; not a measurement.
{"formula": "Tb2CuGe4O12", "space_group": "P-1", "property": "phonon spectrum", "method": {"name": "harmonic phonons by finite displacements in r²SCAN", "program": "Our DFT code for the forces and phonopy 4.13 for the interpolation, with our own scripts for the force constants and sums", "known_error": "In our tests of r²SCAN on magnetic insulators, mostly with a U, the highest optical frequency at Γ, without any longitudinal shift, was typically 1% from the measured one and at worst 35% (17 crystals), and the entropy, which lacks the spins' part, up to 22% too low (4)."}, "notes": ["The force constants are from frozen waves at 8 distinct wavevectors, on a superlattice that is at least 9 Å across.", "The LO–TO splitting is from Born charges and ε∞ found by perturbation theory in our DFT code with PBEsol+U, on the crystal as relaxed in PBEsol+U, with a U of 7 eV on Cu, so the longitudinal modes and the highest frequency are less sure than the rest.", "The optical frequencies at Γ are without the shift of the longitudinal modes.", "The sums over the modes are given whether or not the crystal survives to each temperature, and leave out anharmonicity, thermal expansion and the spins' part.", "The sums also lack the part of the 4f electrons that are held in the core.", "An instability between the calculated wavevectors could be missed, as could a weak one to a uniform strain.", "The Debye temperature is that of a Debye spectrum with the same mean frequency, and can lie far from the usual one, which rests on the sound waves.", "The dispersion's lines are in the reciprocal axes of the conventional cell, and run from Γ up to the wave that doubles the primitive cell. A point with * is interpolated, which is least sure for the lowest branches, and can make a real mode imaginary. At ζ = 0 the longitudinal modes have their shift for that direction. On a superlattice under 10 Å across, a low mode with * can be off by half or more, as one was in our test of HfVGe. Here the interpolation may well make the lowest modes too soft.", "Wavevectors q are in the reciprocal axes of the conventional cell.", "Our tests of these vibrations against measurement had no crystal with a partly filled 4f shell in the core.", "The remaining notes are on the crystal's structure and ground state.", "Tb is calculated as trivalent, with its 4f electrons held in the core, so their moment and levels are left out. Its PAW file is pslibrary's, regenerated with an added f projector that was set by agreement with VASP.", "Tb's filled 4f level can really lie above the anions' bands, and narrow the gap greatly.", "r²SCAN can choose the wrong magnetic order, or give one to a crystal that really has none."], "caution": "Some of these results are doubtful; see the notes after them.", "values": {"has_imaginary_modes": false, "highest_frequency_cm-1": 899, "optical_frequencies_at_gamma_cm-1": [75, 86, 105, 111, 124, 129, 130, 135, 147, 152, 164, 183, 196, 198, 212, 220, 225, 231, 234, 246, 259, 265, 270, 272, 283, 297, 307, 313, 325, 356, 389, 395, 406, 414, 428, 448, 482, 489, 542, 546, 557, 563, 734, 745, 758, 770, 771, 791, 803, 830, 845, 857, 876, 882], "highest_longitudinal_frequency_at_gamma_cm-1": 896, "frequencies_at_zone_boundary_cm-1": {"q = (0, 1/2, 0)": [42, 72, 78, 81, 95, 111, 114, 120, 122, 129, 139, 141, 152, 156, 165, 165, 192, 214, 215, 227, 234, 251, 267, 271, 274, 277, 284, 294, 297, 302, 310, 332, 344, 386, 400, 405, 422, 432, 467, 501, 514, 537, 550, 564, 565, 744, 746, 763, 784, 787, 799, 814, 833, 839, 860, 887, 896], "q = (0, 0, 1/2)": [46, 59, 68, 74, 95, 110, 113, 117, 122, 127, 130, 150, 162, 165, 176, 184, 186, 206, 210, 225, 230, 242, 251, 261, 263, 280, 281, 285, 289, 289, 322, 341, 356, 392, 395, 408, 414, 419, 480, 495, 531, 542, 547, 549, 566, 733, 752, 756, 775, 793, 799, 824, 825, 843, 875, 881, 893], "q = (1/2, 1/2, 1/2)": [50, 69, 81, 92, 101, 102, 122, 122, 125, 127, 132, 134, 148, 157, 178, 185, 187, 189, 200, 225, 229, 231, 240, 260, 278, 279, 289, 297, 304, 313, 322, 339, 342, 394, 398, 417, 431, 438, 454, 485, 499, 515, 519, 567, 569, 738, 741, 758, 767, 782, 790, 816, 843, 854, 858, 883, 885], "q = (0, 1/2, 1/2)": [53, 72, 78, 82, 95, 99, 111, 115, 117, 129, 130, 143, 146, 147, 176, 188, 200, 200, 213, 226, 240, 249, 256, 266, 277, 281, 283, 296, 303, 308, 312, 321, 344, 394, 401, 405, 420, 441, 478, 482, 500, 538, 551, 552, 574, 743, 745, 757, 785, 798, 802, 812, 835, 835, 860, 884, 899], "q = (1/2, 0, 1/2)": [63, 73, 82, 90, 95, 98, 115, 124, 131, 134, 137, 142, 148, 166, 181, 183, 191, 195, 208, 214, 221, 236, 240, 248, 252, 269, 283, 298, 306, 313, 319, 332, 352, 390, 406, 416, 417, 447, 474, 475, 494, 508, 532, 557, 575, 740, 753, 761, 767, 776, 795, 827, 843, 852, 856, 880, 881], "q = (1/2, 1/2, 0)": [68, 79, 88, 95, 98, 101, 107, 113, 118, 124, 139, 142, 148, 168, 178, 187, 189, 191, 205, 216, 216, 235, 242, 263, 273, 274, 290, 297, 310, 313, 322, 332, 346, 389, 407, 413, 428, 444, 466, 474, 490, 506, 537, 568, 569, 737, 742, 757, 762, 796, 801, 824, 826, 854, 854, 881, 888], "q = (1/2, 0, 0)": [79, 82, 89, 93, 95, 100, 109, 130, 132, 134, 139, 141, 145, 152, 157, 180, 180, 198, 212, 223, 228, 230, 252, 253, 266, 275, 276, 297, 299, 313, 316, 324, 362, 384, 410, 412, 420, 428, 471, 490, 504, 505, 526, 560, 575, 741, 753, 755, 777, 793, 795, 806, 821, 848, 878, 880, 884]}, "dispersion_cm-1": {"(ζ, 0, 0)": {"ζ = 0": [0, 0, 0, 75, 86, 105, 111, 124, 130, 131, 135, 152, 152, 164, 192, 196, 199, 212, 220, 228, 234, 246, 257, 260, 265, 270, 273, 285, 297, 307, 314, 331, 356, 393, 395, 406, 415, 428, 451, 481, 489, 542, 556, 562, 563, 743, 745, 762, 771, 791, 803, 830, 845, 848, 861, 877, 882], "ζ = 1/4*": [43, 51, 78, 79, 97, 108, 112, 120, 127, 132, 137, 140, 146, 161, 181, 190, 197, 206, 212, 217, 233, 234, 252, 253, 271, 272, 281, 294, 300, 309, 318, 323, 358, 388, 401, 413, 416, 427, 459, 485, 494, 527, 543, 560, 572, 744, 747, 756, 777, 789, 803, 814, 829, 851, 872, 879, 884], "ζ = 1/2": [79, 82, 89, 93, 95, 100, 109, 130, 132, 134, 139, 141, 145, 152, 157, 180, 180, 198, 212, 223, 228, 230, 252, 253, 266, 275, 276, 297, 299, 313, 316, 324, 362, 384, 410, 412, 420, 428, 471, 490, 504, 505, 526, 560, 575, 741, 753, 755, 777, 793, 795, 806, 821, 848, 878, 880, 884]}, "(0, ζ, 0)": {"ζ = 0": [0, 0, 0, 75, 86, 105, 111, 124, 130, 130, 135, 148, 152, 164, 184, 196, 200, 212, 220, 228, 234, 236, 248, 263, 265, 270, 274, 290, 297, 307, 319, 326, 356, 389, 395, 406, 428, 432, 481, 481, 519, 542, 549, 563, 564, 742, 745, 761, 771, 791, 803, 812, 830, 845, 863, 882, 896], "ζ = 1/4*": [28, 43, 72, 78, 89, 104, 114, 114, 124, 131, 134, 139, 156, 165, 170, 190, 200, 208, 219, 222, 237, 251, 252, 264, 268, 273, 279, 293, 298, 304, 317, 325, 353, 387, 396, 406, 428, 429, 471, 494, 518, 539, 549, 563, 566, 742, 747, 761, 776, 789, 802, 813, 832, 842, 862, 884, 896], "ζ = 1/2": [42, 72, 78, 81, 95, 111, 114, 120, 122, 129, 139, 141, 152, 156, 165, 165, 192, 214, 215, 227, 234, 251, 267, 271, 274, 277, 284, 294, 297, 302, 310, 332, 344, 386, 400, 405, 422, 432, 467, 501, 514, 537, 550, 564, 565, 744, 746, 763, 784, 787, 799, 814, 833, 839, 860, 887, 896]}, "(0, 0, ζ)": {"ζ = 0": [0, 0, 0, 75, 86, 105, 111, 124, 129, 130, 136, 147, 152, 164, 184, 196, 200, 213, 220, 225, 231, 234, 252, 265, 266, 270, 272, 283, 297, 307, 316, 326, 356, 393, 395, 406, 414, 428, 481, 482, 529, 542, 547, 557, 563, 735, 745, 765, 771, 791, 800, 813, 830, 845, 876, 882, 888], "ζ = 1/4*": [26, 36, 64, 76, 82, 107, 114, 118, 122, 131, 136, 143, 155, 169, 177, 189, 198, 209, 219, 226, 229, 237, 253, 256, 267, 272, 280, 284, 291, 298, 322, 332, 356, 391, 397, 406, 415, 423, 479, 490, 530, 543, 546, 553, 565, 734, 747, 761, 773, 792, 800, 816, 830, 843, 876, 881, 891], "ζ = 1/2": [46, 59, 68, 74, 95, 110, 113, 117, 122, 127, 130, 150, 162, 165, 176, 184, 186, 206, 210, 225, 230, 242, 251, 261, 263, 280, 281, 285, 289, 289, 322, 341, 356, 392, 395, 408, 414, 419, 480, 495, 531, 542, 547, 549, 566, 733, 752, 756, 775, 793, 799, 824, 825, 843, 875, 881, 893]}}, "density_of_states": {"bin_width_cm-1": 50, "percent_of_modes": [1, 8, 13, 8, 9, 10, 7, 3, 6, 4, 4, 4, 0, 0, 3, 7, 5, 6]}, "mean_frequency_cm-1": 384, "mean_frequency_by_element_cm-1": {"Tb": 141, "Cu": 204, "Ge": 300, "O": 467}, "debye_temperature_of_the_mean_frequency_K": 737, "widest_gap_cm-1": 158, "branch_groups": [{"branches": 33, "range_cm-1": [0, 362], "kinetic_energy_percent": {"O": 46, "Ge": 28, "Tb": 18}}, {"branches": 12, "range_cm-1": [384, 575], "kinetic_energy_percent": {"O": 85, "Ge": 12}}, {"branches": 12, "range_cm-1": [733, 899], "kinetic_energy_percent": {"O": 89, "Ge": 11}}], "zero_point_energy_meV_per_atom": 71.4, "vibrational_free_energy_meV_per_atom": {"50 K": 71, "100 K": 69, "200 K": 59, "298 K": 42, "600 K": -45, "1000 K": -216}, "vibrational_entropy_J_per_K_mol_atoms": {"50 K": 1.6, "100 K": 5.5, "200 K": 13.5, "298 K": 20.1, "600 K": 34.7, "1000 K": 46.6}, "isochoric_heat_capacity_J_per_K_mol_atoms": {"50 K": 3.3, "100 K": 8.3, "200 K": 14.8, "298 K": 18.4, "600 K": 22.7, "1000 K": 24.1}, "isochoric_specific_heat_at_298_K_J_per_g_K": 0.405, "mean_on_site_force_constant_N_per_m": {"Tb": 248, "Cu": 206, "Ge": 581, "O": 268}, "rms_displacement_along_one_axis_at_298_K_Å": null, "rms_displacement_along_one_axis_at_0_K_Å": null, "rms_displacement_by_axis_at_298_K_Å": null}, "structure": {"cell": {"a": 4.919, "b": 7.232, "c": 7.943, "alpha": 66.4, "beta": 87.1, "gamma": 77.28}, "sites": [["Tb", "2i", 0.0481, 0.7685, 0.4533], ["Cu", "1a", 0, 0, 0], ["Ge", "2i", 0.4208, 0.3829, 0.7961], ["Ge", "2i", 0.4608, 0.1677, 0.2218], ["O", "2i", 0.2192, 0.4214, 0.608], ["O", "2i", 0.2293, 0.0653, 0.3875], ["O", "2i", 0.2474, 1.0058, 0.7985], ["O", "2i", 0.2522, 0.7736, 0.1905], ["O", "2i", 0.2659, 0.3053, 0.0103], ["O", "2i", 0.4157, 0.6546, 0.7148]], "relaxed_in": "r²SCAN", "starting_structure": "a measured one from the Crystallography Open Database"}, "ground_state": {"method": "r²SCAN", "program": "our DFT code", "energy_above_hull_meV_per_atom": 21, "magnetic_order_without_4f_moments": "antiferromagnetic", "kind_of_order_is_decided_in_this_method": false}, "notes_on_the_results": {"notes": ["No mode is imaginary at the wavevectors that were calculated. Between them the interpolation dips to 4i cm⁻¹ in a few modes, which is probably its own error.", "The zone's boundary is listed only where a wave doubles the cell. The softest mode there has 42% of its kinetic energy on Tb, 28% on Ge, 20% on O and 10% on Cu.", "The displacements are unsettled and may be far off, and the sums at 50 to 200 K are less sure than the rest, since they rest on the longest waves, which the interpolation makes too soft.", "The forces are those of its calculated antiferromagnetic order at 0 K.", "The remaining notes are on the crystal's structure and ground state.", "The magnetic order is undecided, since the lowest states are too close to rank with confidence.", "The gap depends on the order: in r²SCAN and on the same k-points, another state, with a net moment of 1.0 μB per formula unit, has a gap that is 0.10 eV narrower.", "Without a U, the gap in r²SCAN of a compound with moments on an open d shell can be several times too narrow."]}, "run_times": {"this_property": ["Our DFT code, r²SCAN single point, 279 runs (spin-polarised): from 53 s (38 atoms, 48 k-points) to 3.5 min (76 atoms, 24 k-points) on 16 vCPUs (AMD EPYC), summing to 9.2 h.", "Our DFT code, PBEsol+U single point, 3 runs (38 atoms, spin-polarised): from 26 s (24 k-points) to 89 s (80 k-points) on 16 vCPUs (AMD EPYC), summing to 2.5 min.", "Our DFT code, PBEsol+U search for the lowest filling of the orbitals (38 atoms, 8 k-points, spin-polarised, light settings): 52 s on 4 vCPUs (AMD EPYC).", "Our DFT code, PBEsol+U relaxation (38 atoms, 24 k-points, spin-polarised, 8 steps): 2.3 min on 16 vCPUs (AMD EPYC).", "Our DFT code, PBEsol+U single point with band energies, 3 runs (38 atoms, 80 k-points, spin-polarised): from 84 s (bands at 15 k-points) to 2.1 min (bands at 106 k-points) on 16 vCPUs (AMD EPYC), summing to 5.2 min.", "Our DFT code, PBEsol+U DFPT permittivity and Born charges with their ground state (38 atoms, 40 k-points, 48-point k-mesh for the field's response in a reduced basis, spin-polarised): 11 min on 32 vCPUs (AMD EPYC).", "phonopy, phonon spectrum and thermal properties from given force constants (19 atoms): 10 s on 4 vCPUs (AMD EPYC).", "phonopy, phonon density of states from given force constants (19 atoms): 5 s on 4 vCPUs (AMD EPYC).", "phonopy, phonon dispersion from given force constants (19 atoms): 2 s on 4 vCPUs (AMD EPYC).", "Together these used 155 vCPU-hours."]}}